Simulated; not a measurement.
{"formula": "Bi2Se4Cl7", "space_group": "P-1", "property": "effective masses", "method": {"name": "r²SCAN+rVV10 without spin–orbit coupling or phonons, as the bare bands' conductivity masses, averaged over each edge's carriers at 300 K", "program": "The DFT code and BoltzTraP2 26.3.1"}, "notes": ["A carrier's mass is the harmonic mean over directions.", "The distance to the next band is the least at one k-point, among the states within 0.1 eV of the edge.", "A density-of-states mass gives the effective density of states at 300 K, and can lie under the conductivity mass where a band isn't parabolic.", "Values are capped at 50 mₑ. A heavier mass is only rough, and the interpolation's noise can make it far too light.", "Coordinates of k are in the reciprocal axes of the conventional cell."], "caution": "Some of these results are doubtful; see the notes after them.", "values": {"electron_mass_mₑ": 3.6, "electron_masses_by_direction_mₑ": {"at 9° from a": 1.5, "at 14° from c": 6.1, "normal to the ac plane": "over 50"}, "electron_mass_within_layers_mₑ": 2.4, "electron_density_of_states_mass_mₑ": 4.2, "effective_density_of_conduction_states_at_300_K_per_cm3": 2.1e+20, "conduction_bottom_at": "zone-boundary point k = (0, 0.5, 0.5)", "distance_to_the_next_conduction_band_eV": 0.01, "hole_mass_mₑ": 6.6, "hole_masses_by_direction_mₑ": {"at 5° from [10−1]": 3.0, "at 6° from the normal to the ac plane": 11, "at 14° from [101]": 33}, "hole_mass_within_layers_mₑ": 5.5, "hole_density_of_states_mass_mₑ": 5.0, "effective_density_of_valence_states_at_300_K_per_cm3": 2.8e+20, "valence_top_at": "zone-boundary point k = (0.5, 0, −0.5)", "distance_to_the_next_valence_band_eV": 0.0}, "structure": {"cell": {"a": 10.363, "b": 11.641, "c": 13.467, "alpha": 75.8, "beta": 85.77, "gamma": 68.82}, "sites": [["Bi", "2i", -0.0066, 0.1664, 0.1937], ["Bi", "2i", 0.2156, 0.9657, 0.5042], ["Bi", "2i", 0.323, 0.9436, 0.0085], ["Bi", "2i", 0.3633, 0.1638, 0.6853], ["Se", "2i", 0.0603, 0.5098, 0.3057], ["Se", "2i", 0.1269, 0.6029, 0.4184], ["Se", "2i", 0.1405, 0.6147, 0.1574], ["Se", "2i", 0.2486, 0.4522, 0.0736], ["Se", "2i", 0.3591, 0.4702, 0.4187], ["Se", "2i", 0.4, 0.307, 0.2053], ["Se", "2i", 0.4036, 0.5869, 0.2618], ["Se", "2i", 0.4589, 0.5724, 0.8185], ["Cl", "2i", 0.0269, 0.9301, 0.3916], ["Cl", "2i", 0.0933, 0.5934, 0.8416], ["Cl", "2i", 0.1291, 0.2031, 0.0268], ["Cl", "2i", 0.1675, 0.1161, 0.7993], ["Cl", "2i", 0.1726, 0.8992, 0.1649], ["Cl", "2i", 0.1943, 0.7649, 0.6293], ["Cl", "2i", 0.1987, 0.1524, 0.3016], ["Cl", "2i", 0.207, 0.2333, 0.5258], ["Cl", "2i", 0.2419, 0.7807, 0.934], ["Cl", "2i", 0.2953, 0.4022, 0.6757], ["Cl", "2i", 0.3942, 0.7962, 0.4138], ["Cl", "2i", 0.4343, 0.9261, 0.6256], ["Cl", "2i", 0.4606, 0.0198, 0.1332], ["Cl", "2i", 0.473, 0.2647, 0.9234]], "relaxed_in": "r²SCAN+rVV10", "starting_structure": "a calculated one from the Materials Project"}, "ground_state": {"method": "r²SCAN+rVV10", "program": "dft", "energy_above_hull_meV_per_atom": 4, "magnetic_order": "none"}, "notes_on_the_results": {"notes": ["Electrons, whose edge lies at the zone-boundary point k = (0, 0.5, 0.5): 1.53 mₑ at 9° from a, 6.06 at 14° from c and 180 normal to the ac plane, with a harmonic mean of 3.63. Within the layers the mass runs from 1.53 mₑ at 9° from a to 6.06 at 14° from c, with a harmonic mean of 2.44. Their density-of-states mass, with all bands and valleys, is 4.15 mₑ. At the edge's own wavevector, the next band lies 0.10 eV higher. Among the states within 0.1 eV of the edge, that vertical distance falls to about 0.01 eV.", "The remaining notes are on the crystal's structure and ground state.", "Spin–orbit coupling narrows the gap in r²SCAN+rVV10 little, if at all. In our tests on such compounds of Pb, Bi or Po, that gap was typically 20 to 30% narrower than HSE06's, which may itself be too wide."], "on_the_method": {"known_error": "We have no test on bands as narrow as its electrons' and holes', whose masses depend strongly on the functional, and whose real carriers often hop as small polarons."}}, "run_times": {"this_property": ["r²SCAN+rVV10 single point with band energies, 5 runs (52 atoms, 8 k-points): from 30 s (bands at 26 k-points) to 6.5 min (bands at 320 k-points) on 16 vCPUs, summing to 14 min.", "BoltzTraP2, band interpolation and Boltzmann transport (52 atoms, 8 bands, 292 irreducible k-points): 5 s on 4 vCPUs (AMD EPYC).", "Together these used 3.9 vCPU-hours."]}}